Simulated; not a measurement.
{"formula": "CaZn2", "space_group": "Imma", "property": "phonon-limited electrical resistivity", "method": {"name": "Harmonic phonons and their coupling to the electrons by linear response in r²SCAN, without spin–orbit coupling, and then the Boltzmann equation, whose result our own script scales to the converged plasma energy", "program": "our DFT code", "known_error": "In our tests it gave 0.35 to 1.6 times the measured resistivities of 37 compounds, and typically 0.85 times."}, "notes": ["The mesh of phonons stands for a supercell 12 Å wide. The electrons' smearing of 0.4 eV, with which the phonons were calculated, can hide a weak charge-density wave. For the sums over the Fermi surface, the phonons and their coupling were interpolated onto a much denser mesh.", "The resistivity that is given without an axis is the inverse of the conductivity's mean over directions, the mean free path is a mean too, and the plasma energy a root mean square.", "In our tests on 20 superconductors, λ in r²SCAN was typically 1.5 times the value inferred from experiment."], "caution": "Some of these results are doubtful; see the notes after them.", "values": {"resistivity_300K_microohm_cm": 21, "resistivity_by_axis_300K_microohm_cm": {"a": 18, "b": 26, "c": 21}, "resistivity_rise_300K_percent_per_K": 0.35, "resistivity_77K_microohm_cm": 3.9, "resistivity_of_8nm_wire_along_best_of_three_axes_300K_microohm_cm": 36, "current_weighted_mean_free_path_300K_nm": 7.7, "drude_lifetime_300K_fs": 11, "electronic_thermal_conductivity_by_wiedemann_franz_300K_W_per_m_K": 34, "plasma_energy_eV": 4.7, "plasma_energy_by_axis_eV": {"a": 5.1, "b": 4.2, "c": 4.7}, "root_mean_square_fermi_speed_1e6_m_per_s": 0.62, "states_of_both_spins_at_fermi_level_per_eV_per_atom": 0.45, "electron_phonon_coupling_lambda": 0.38, "transport_electron_phonon_coupling": 0.39, "phonon_energy_below_which_half_of_the_transport_coupling_lies_meV": 13, "phonon_energy_below_which_half_of_the_resistivity_at_77K_lies_meV": 12}, "structure": {"cell": {"a": 4.536, "b": 7.329, "c": 7.44}, "sites": [["Ca", "4e", 0, 0.25, 0.0516], ["Zn", "8h", 0, 0.0636, 0.6636]], "relaxed_in": "r²SCAN", "starting_structure": "a calculated one from the Materials Project"}, "ground_state": {"method": "r²SCAN", "program": "our DFT code", "energy_above_hull_meV_per_atom": 0, "magnetic_order": "none"}, "notes_on_the_results": {"notes": ["In μΩ cm, the resistivity is 1207 times the transport coupling, λ_tr, over the square of the plasma energy in eV, times 0.97 for how fully 300 K excites the phonons, and times 1.01 for the rest: the current favours the states that scatter least, and the bands change within kT of the Fermi level. The rise with temperature and the value at 77 K are by Ziman's formula, which at 77 K lay 10 to 80% above the full Boltzmann equation in our tests.", "The wire is a square one along a, the best of three directions at right angles, whose walls scatter every electron diffusely. Wires in other directions may differ: in our two tests on cubic metals, they gave up to 7% more in NiAl, and about twice as much in ReO₃.", "The mean free path isn't scaled to the converged plasma energy, and its convergence with the mesh for the Fermi surface wasn't checked. With an eighth of the points on the mesh for the Fermi surface, the resistivity comes out within 1%, and the wire's differs by under 1%. The full mesh's density of states is within 3% of the converged one. The phonons' own mesh wasn't refined. At q = (0, 0.5, 0.5) and q = (0.5, 0, 0.5) in the reciprocal axes of the cell that is given, where a distortion would double the primitive cell, the phonons are merely interpolated, so an instability there could be missed.", "The remaining notes are on the crystal's structure and ground state.", "Only estimates put some other structures of this formula higher, so one may still be lower. They rest on stored DFT results in ABINIT's r²SCAN, shifted by a fit to the scale of our DFT code's r²SCAN. Only the shift depends on structures that a learned potential relaxed."]}, "run_times": {"this_property": ["Our DFT code, r²SCAN single point, 2 runs (6 atoms): 5 s (75 k-points) and 13 s (768 k-points) on 4 vCPUs (AMD EPYC).", "Our DFT code, r²SCAN relaxation (6 atoms, 320 k-points, 2 steps): 12 s on 4 vCPUs (AMD EPYC).", "Our DFT code, r²SCAN DFPT electron–phonon coupling with its ground state, Boltzmann resistivity and Eliashberg equations (6 atoms, 432 k-points, 16-point q-mesh, 8,192-point fine k- and q-mesh): 27 min on 60 vCPUs (Intel Xeon).", "Together these used 27 vCPU-hours."]}}